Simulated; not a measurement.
{"formula": "Ca10V6O25", "space_group": "P-3", "property": "spin–orbit splittings at the band edges", "method": {"name": "r²SCAN with spin–orbit coupling", "program": "dft", "known_error": "In our tests on 11 semiconductors with no atom heavier than tellurium, r²SCAN's split-off energies were typically 5% under the measured ones (in Carrier and Wei, arXiv:cond-mat/0403409), while its gaps are usually too narrow, and its spin splittings have had only one test against measurement (Sakano et al., arXiv:1205.3005)."}, "notes": ["The bands, and so the gap, were made self-consistent with spin–orbit coupling, with no atom moved.", "The crystal has an inversion, which with time reversal keeps every level twofold, so no band's spins are split.", "The remaining notes are on the crystal's structure and ground state.", "In our tests on thirteen oxides of pentavalent V, the gap in r²SCAN was from 13% narrower than the measured one to 30% wider, and more often wider."], "caution": "The crystal's structure or ground state is in some doubt; see the notes after the results.", "values": {"r²SCAN_gap_without_the_coupling_eV": 2.83, "r²SCAN_gap_with_the_coupling_eV": 2.82, "valence_top_at": "Γ", "conduction_bottom_at": "A", "valence_spin_splitting_meV": 0, "valence_spin_splitting_coefficient_α_eV_Å": 0, "conduction_spin_splitting_meV": 0, "conduction_spin_splitting_coefficient_α_eV_Å": 0}, "structure": {"cell": {"a": 9.799, "c": 6.771}, "sites": [["Ca", "2d", "1/3", "2/3", 0.0164], ["Ca", "2d", "1/3", "2/3", 0.5208], ["Ca", "6g", 0.0122, 0.2411, 0.2288], ["V", "6g", 0.0273, 0.6255, 0.2596], ["O", "1a", 0, 0, 0], ["O", "6g", 0.0681, 0.7638, 0.4368], ["O", "6g", 0.1035, 0.7362, 0.052], ["O", "6g", 0.1297, 0.5256, 0.289], ["O", "6g", 0.1691, 0.4966, 0.7612]], "relaxed_in": "r²SCAN", "starting_structure": "a calculated one from the Materials Project"}, "ground_state": {"method": "r²SCAN", "program": "dft", "energy_above_hull_meV_per_atom": 24, "magnetic_order": "none"}, "notes_on_the_results": {"notes": ["Without the coupling, neither edge is a threefold level that lies clear of the other bands, so no split-off energy is given.", "The remaining notes are on the crystal's structure and ground state.", "The crystal lies 24 meV per atom above another structure of this formula, one from the Materials Project in space group P-6."]}, "run_times": {"this_property": ["r²SCAN+SOC single point with band energies (41 atoms, 24 k-points, with a search for the band edges over many further k-points): 53 s on 16 vCPUs (AMD EPYC)."]}}